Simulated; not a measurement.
{"formula": "Mg2ZnS3", "space_group": "Cc", "property": "point defect", "of": {"defect": "Al on Mg's site", "site": ["Mg", "4a", 0, 0.0836, 0]}, "method": {"name": "r²SCAN supercell at one k-point, searched from several starting structures in PBEsol, corrected for its size, and set against HSE06's band edges", "program": "VASP 6.6.1, with our DFT code for the band edges and the permittivity, and pydefect 0.10.1 for the correction"}, "notes": ["The remaining notes are on the crystal's structure and ground state.", "The gap in r²SCAN is typically 20 to 30% too narrow, by our tests."], "caution": "Some of these results are doubtful; see the notes after them.", "values": {"host_band_gap_eV": 4.1, "stable_charges": null, "transition_levels": [{"charges": "+1/0", "above_valence_band_eV": null, "below_conduction_band_eV": null}, {"charges": "0/-1", "above_valence_band_eV": null, "below_conduction_band_eV": null}], "formation_energy_with_fermi_level_at_valence_band_top_eV": {"+1": -2.55, "0": null, "-1": 5.2}, "formation_energy_with_fermi_level_in_mid_gap_eV": -0.5, "growth_for_these_energies": {"favours_the_defect": "most", "chemical_potentials_from_elements_at_0_K_eV": {"Al": -0.28, "Mg": -1.39}, "in_equilibrium_with": ["the phases into which the crystal would decompose, in its place", "elemental Zn", "solid MgS from the Materials Project", "solid ZnS from the Materials Project", "solid ZnAl₂S₄ from the Materials Project"]}, "unpaired_electrons": {"+1": 0, "0": 1, "-1": 0}}, "structure": {"cell": {"a": 6.821, "b": 11.833, "c": 6.811, "beta": 109.32}, "sites": [["Mg", "4a", 0, 0.0836, 0], ["Mg", "4a", 0.001, 0.2529, 0.5003], ["Zn", "4a", 0.0017, 0.4187, 0.0016], ["S", "4a", 0.3662, 0.4156, 0.1202], ["S", "4a", 0.3795, 0.2439, 0.6211], ["S", "4a", 0.3816, 0.0777, 0.1346]], "relaxed_in": "r²SCAN", "starting_structure": "a calculated one from the Alexandria database"}, "ground_state": {"method": "r²SCAN", "program": "our DFT code", "energy_above_hull_meV_per_atom": 31, "magnetic_order": "none"}, "notes_on_the_results": {"notes": ["Charges from +1 to −1 were calculated, in a supercell of 48 atoms whose images lie 10.4 Å apart. There, at one mean-value k-point, away from Γ, VASP relaxed 13 defect structures with PBEsol, and then, with r²SCAN, the best at each charge that the defect held. A relaxation stops, often at its first step in the second functional, once it is predicted to gain under 4 meV more in the first or 8 meV in the second, and that gain is counted. One that runs out of steps may have up to 50 meV left. The size correction (after Kumagai and Oba) uses a static permittivity of 7.0. Of two sites it is on the one that is lowest at a charge of +1, by 0.00 eV in PBEsol. Its other charges were started only there, and on another site its levels may differ.", "Aligned by the mean electrostatic potential, HSE06's valence-band top lies 0.46 eV below r²SCAN's, and its conduction-band bottom 0.05 eV above r²SCAN's, whose gap is 3.59 eV with the supercell's settings. Unless it is said below, a deep level stays put while those edges move, so its depth changes by that edge's shift.", "At a charge of +1, it has 4 S at 2.29 Å, where Mg had 4 S at 2.45 Å. At a charge of −1, it has 4 S at 2.34 to 2.63 Å and 1 Zn at 2.52 Å, where Mg had 4 S at 2.45 Å, and lies 0.6 Å off the site, and one Zn atom has moved 1.3 Å towards the defect's site. At a charge of 0 the defect has the localised electron. 25% of its orbital is on one Al, with 40% in all on three S nearby. The Al's 4 bonds to S, of 2.29 Å, lengthen by between 0.06 and 0.20 Å. The Al moves 0.39 Å relative to those neighbours.", "These energies put the crystal 31 meV per atom above its competing phases of other formulas, so it is taken as level with them, which narrows the chemical potentials' range or fixes them.", "The following capture's numbers are only for information, and aren't settled, since the energy of one of its two charges isn't. At a charge of 0 the defect can capture a hole from the valence-band top, which frees 3.83 eV. The atoms then move, by 4.2 amu^½ Å in mass-weighted distance, and give 1.22 eV to phonons, so the emission peaks at 2.61 eV. Of that relaxation, 0.18 eV is the correction for the cell's size, mostly for the ions' polarisation beyond it. The motion and its forces are only those within the cell. By the forces that set off that motion, the phonons' mean energy is 33 meV, and so the Huang–Rhys factor is 37. That makes the band 0.47 eV wide at half its height in the cold, and 0.63 eV at 300 K. The two states' parabolas cross 1.4 eV up, which is the classical barrier to capture without light. Any error in HSE06's gap passes into these energies.", "At a charge of 0 the electron is loosely trapped. In our tests such ones came out up to 1.1 eV deeper than in HSE06, so that charge's energy and levels aren't settled.", "These numbers aren't settled, and are only for information. The charges that came out stable are +1, 0 and −1. With the Fermi level at the valence-band top, the formation energy came out at 1.28 eV at a charge of 0. A localised carrier's energy is from an orbital of the distorted cell without it, and moves with its band edge from r²SCAN to HSE06. Counted from the valence-band top, the runs put the level (+1/0) at 3.83 eV and the level (0/−1) at 3.92 eV.", "With the Fermi level less than 2.55 eV above the valence-band top its energy is below zero, so it would form until it had pushed the Fermi level back.", "Only the nearest neighbours are listed, so longer bonds may be left out. HSE06 often makes so wide a gap too narrow, by a few tenths of an eV or, in the widest, by over 2 eV, so levels may lie further from one edge or both than is given, and one just inside the true gap may be missed. The edges' error also passes into the formation energies of charged states, and of those with a shallow or localised carrier."], "on_the_method": {"known_error": "Twenty donors' levels were 0.15 eV from measured ones on average, but the seven deeper than 0.1 eV were 0.4 off and the worst 1.4; formation energies were 0.5 eV off for Schottky and Frenkel pairs, nearly all in halides, and a like calculation of neutral oxygen vacancies was 0.8 eV off."}}, "run_times": {"this_property": ["Our DFT code, r²SCAN single point (12 atoms, 36 k-points): 10 s on 4 vCPUs (Intel Xeon Platinum 8488C).", "Our DFT code, HSE06 single point with band energies (12 atoms, 3×3×3 k-mesh, bands at 2 k-points): 57 s on 16 vCPUs (AMD EPYC).", "Our DFT code, r²SCAN single point with band energies (12 atoms, 80 k-points, bands at 4 k-points): 16 s on 4 vCPUs (Intel Xeon 6975P-C).", "Our DFT code, r²SCAN DFPT Γ-point phonons, permittivity and Born charges with their ground state (12 atoms, 36 k-points, further k-points of its own for the field's response): 44 s on 16 vCPUs (AMD EPYC).", "pydefect, finite-size charge corrections, 15 runs: 2 to 5 s each on 4 vCPUs (AMD EPYC), summing to 48 s.", "Its runs, timed or not, include those on the perfect crystal, and any on an element, but not those behind its hull of competing phases."]}}